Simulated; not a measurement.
{"film": "amorphous In–Sn–Zn oxide (In:Sn:Zn = 4:1:1)", "atoms_in_a_cell": {"In": 40, "Sn": 10, "Zn": 10, "O": 90}, "method": "Plane-wave PAW calculations in our DFT code, on periodic amorphous cells of 52 to 72 metal atoms, which a learned potential quenched and r²SCAN relaxed. The other methods are single points there, and the nuclei are at rest. DD-PBE0 has 1/ε∞ of exact exchange, and HISS is a double range-separated hybrid. DD-RSH-CAM has Thomas and Fermi's range here, counting any filled outer d shells, which isn't fitted to ε(q) as the published method's is. In the gaps that share is 0.248 and that range 1.28 Å⁻¹, while for ε∞ DD-PBE0's share is 1.11 over r²SCAN's ε∞ of the cell. The structures are from the one k-point (¼, ¼, ¼), and the levels and masses from a 2×2×2 mesh that includes Γ. Permittivities are by perturbation theory, with the field on a shifted 2×2×2 mesh in r²SCAN, and at that one k-point in DD-PBE0, which lowered a hybrid's ε∞ by 1% in a cell of InGaZnO₄. The middle of the smooth cutoff is at 540 eV, or 510 in the hybrids and 570 in TASK, and the ageing's trials were at 330.", "film's_making": "The film is modelled by 6 cubic and periodic cells of 150 atoms, with no surface and no hydrogen of their own. They're fully oxidised (In at +3, Sn at +4, Zn at +2), so no cation dopes them, and they have no carriers. A learned potential cooled each from a melt, at 30 K/ps from 1,900 to 700 K, at no pressure. Its cations began mixed at random, and cells so small can't show whether they would separate. r²SCAN relaxed the cells to zero pressure, though a cube keeps a shear stress, mostly of 1 to 2 GPa, and aged them: it put a vacancy (neutral, and +2) or a proton at each O, or a hydride beside each metal atom, relaxed, undid that and relaxed again, and kept forms that were over 0.04 eV lower with no O–O or metal–metal bond. A wider search can still find lower ones. A sputtered or ALD film isn't made so, and its structure may differ.", "definitions": "The gap is from the highest filled level to the lowest empty one. The former is a localised tail state, so it isn't a Tauc gap. An edge's zero is the electrostatic potential within 0.5 Å of the O nuclei, less the free atom's, as a mean. It depends on the PAW datasets, so only changes between films in one method mean anything. Those aren't band offsets, since the zero moves with O's neighbours, as a core level does. The mass is the mean of three at the conduction band's minimum, with no carriers. The ions' part is harmonic and at fixed strain, and one soft mode can raise it greatly, so a film's is its cells' median. A metal atom is bonded to each O within 2.65 Å for In, 2.6 Å for Sn and 2.5 Å for Zn. The number of atoms that a state is spread over is the inverse of the sum of their shares' squares. Bragg strength is the mean of the three largest |⟨exp(ik·r)⟩|², and crystal-like atoms are counted by Steinhardt's q₆, each for the more ordered of the cations and the anions. A cell that passed 0.35 or 25% was dropped.", "known_errors": "The following tests are of the same methods in amorphous In–Ga–Zn oxides, and not in this film. In one cell of InGaZnO₄, Γ alone gave gaps within 0.05 eV (1.1%) of this mesh's in r²SCAN, TASK, HSE06, PBE0, DD-RSH-CAM and G₀W₀, and finer meshes raised r²SCAN's ε∞ by 0.4%. G₀W₀'s gap there, at Γ, was 21% wider from HSE06 than from r²SCAN. Before any ageing, eight cells of InGaZnO₄ that were three times as large had mean gaps at Γ 11 ± 4% narrower in r²SCAN and 7 ± 2% in HSE06 than eight of 168 atoms (with standard errors). So the gap isn't converged in size, probably since a larger cell holds a deeper tail state. In r²SCAN those cells were 1.3 ± 0.8% denser, and their mean bonds 0.1 to 0.2% longer. For ten cells drawn at random across the films, r²SCAN in VASP (at 600 eV, with its own PAW datasets) gave gaps at Γ 1.2 to 2.7% narrower than our DFT code's, and pressures of 0.8 to 1.1 GPa, which our DFT code's stiffnesses turn into 0.8 to 1.2% more volume. With harder datasets, at 750 eV and Γ alone, one of them had −0.6 GPa.", "lab_check": "Measured amorphous oxides with Sn, Si or Mg were compared with the nearest of our films, or with a mean of two. Films with W, Al, Hf or any other added cation weren't checked, nor were any masses, edges or permittivities. Four densities, of In–Si and In–Sn oxides, were 7.2% off in r²SCAN (root mean square), and their changes by 60% of the measured ones, which misses our bars of 5 and 50%. In–Si's three were 5 to 9% too high and In–Sn's 4% too low, but they were measured in different ways. With no bar set, ours were 16 and 21% denser than an ALD Sn–Zn oxide and SnO₂ from solution. The peaks of nine In–O, Sn–O and Zn–O bond lengths were 0.8% off (root mean square), within our bar of 2%. Against six measured gaps of oxides with Sn or Mg, HSE06's were 17 to 45% too narrow (31% on average), which misses our bar of 15%, r²SCAN's 63% and TASK's 36%, while DD-RSH-CAM's were on average 18% too wide. HISS's and DD-PBE0's were 12 and 15% off, either way (root mean squares). No method gave the changes from film to film better than guessing none, though the papers' ways of reading a gap differ by about as much as their films do. A measured gap is an extrapolated onset, which leaves out the tail states that set these.", "cell": 1, "structure_in_r²SCAN": {"cube's_side_Å": 12.5152, "positions_Å": ["In 4.522 3.346 5.705", "In 1.951 9.567 6.437", "In 4.092 5.293 3.262", "In 12.181 2.945 0.934", "In 10.411 12.291 9.686", "In 11.485 3.572 4.350", "In 0.369 12.003 12.414", "In 11.193 9.786 4.118", "In 3.254 10.914 0.950", "In 3.263 3.354 0.063", "In 10.607 8.521 0.923", "In 7.959 1.497 4.422", "In 7.315 0.418 10.137", "In 1.625 10.887 9.360", "In 7.498 4.923 5.455", "In 1.838 2.416 3.476", "In 10.805 6.572 3.444", "In 6.139 0.592 0.902", "In 11.862 12.264 6.318", "In 1.248 5.431 1.516", "In 4.642 0.289 3.762", "In 11.101 5.665 7.199", "In 4.875 8.927 9.603", "In 3.125 2.765 9.234", "In 7.398 6.122 11.176", "In 2.917 0.524 6.672", "In 10.856 0.566 3.139", "In 6.521 3.335 2.235", "In 0.550 4.661 10.339", "In 1.502 8.225 2.904", "In 7.810 10.669 3.265", "In 8.539 7.963 5.664", "In 4.987 8.966 2.933", "In 0.802 3.070 7.021", "In 8.540 9.500 9.817", "In 1.593 11.288 3.662", "In 4.323 5.678 9.989", "In 9.515 3.688 9.973", "In 5.314 10.095 5.916", "In 8.420 11.040 6.862", "Sn 7.405 6.824 2.231", "Sn 1.779 7.838 11.453", "Sn 9.501 11.283 0.552", "Sn 1.445 7.054 8.044", "Sn 6.692 3.235 8.623", "Sn 3.955 12.512 10.529", "Sn 9.750 2.119 6.750", "Sn 4.367 7.055 6.517", "Sn 7.571 6.817 8.275", "Sn 6.809 9.467 0.184", "Zn 4.772 6.522 0.385", "Zn 6.350 3.232 11.893", "Zn 11.672 9.423 10.829", "Zn 1.742 5.572 5.315", "Zn 11.395 9.447 7.639", "Zn 10.452 6.509 10.658", "Zn 9.456 1.745 12.478", "Zn 0.006 1.646 10.336", "Zn 9.522 4.872 0.957", "Zn 6.212 0.630 6.955", "O 1.586 7.464 0.845", "O 0.114 4.724 12.327", "O 3.795 10.662 9.747", "O 2.998 9.687 2.776", "O 3.402 6.361 8.237", "O 2.804 0.421 8.851", "O 2.709 4.416 10.754", "O 7.573 4.965 1.494", "O 4.877 3.919 9.007", "O 1.753 3.276 1.545", "O 0.884 9.494 4.567", "O 4.894 9.573 0.796", "O 10.602 0.351 1.094", "O 11.304 10.502 12.465", "O 11.892 4.974 2.539", "O 3.758 7.537 11.175", "O 7.482 2.595 10.500", "O 7.441 11.319 1.119", "O 6.357 11.270 7.165", "O 0.925 2.913 9.197", "O 2.990 2.735 7.105", "O 2.247 7.486 6.145", "O 5.759 12.414 11.422", "O 8.132 8.749 7.718", "O 2.555 0.530 4.051", "O 2.031 6.263 3.411", "O 1.096 9.627 11.060", "O 11.452 7.710 11.718", "O 9.232 5.130 11.547", "O 1.252 11.293 1.625", "O 8.841 3.271 5.067", "O 8.845 9.477 12.216", "O 5.614 5.088 11.648", "O 2.525 11.859 11.771", "O 11.928 8.252 2.585", "O 7.126 8.875 2.314", "O 4.363 12.480 1.721", "O 8.036 6.554 4.142", "O 10.785 1.500 5.095", "O 3.725 3.207 3.748", "O 5.294 6.857 2.394", "O 10.444 10.589 6.278", "O 2.034 8.936 8.488", "O 11.013 5.409 5.104", "O 0.481 10.791 7.443", "O 7.797 9.832 5.174", "O 5.656 10.915 3.869", "O 1.025 3.716 4.954", "O 12.275 2.099 2.947", "O 8.684 2.820 8.233", "O 3.278 11.063 5.900", "O 9.015 12.425 11.428", "O 6.793 7.399 0.212", "O 10.398 8.096 4.844", "O 9.817 10.131 2.333", "O 8.175 0.712 6.335", "O 8.953 6.146 6.889", "O 8.748 7.376 9.966", "O 6.354 1.408 3.166", "O 12.495 12.135 10.215", "O 3.823 5.395 5.446", "O 10.544 1.969 10.604", "O 10.158 3.118 1.141", "O 8.886 12.454 3.498", "O 5.983 1.288 8.730", "O 5.998 7.090 9.589", "O 8.458 11.564 8.982", "O 11.982 7.611 7.663", "O 4.775 8.770 7.516", "O 11.226 3.479 6.951", "O 7.626 4.994 9.229", "O 7.605 2.058 0.708", "O 12.041 11.704 4.159", "O 11.089 5.109 9.409", "O 3.464 5.253 1.145", "O 1.069 6.667 10.024", "O 4.782 8.310 4.911", "O 3.753 1.923 11.027", "O 9.490 6.839 1.721", "O 6.048 4.384 3.969", "O 0.938 1.048 6.408", "O 10.701 0.661 7.812", "O 0.513 1.546 12.193", "O 6.347 6.437 6.660", "O 10.587 10.033 9.402", "O 5.105 2.714 0.810", "O 4.788 1.109 5.723", "O 0.828 5.285 7.233", "O 6.409 3.440 6.619", "O 6.593 9.681 10.687"], "greatest_shear_stress_from_being_held_cubic_GPa": 0.8}, "network_in_r²SCAN": {"percent_of_atoms_by_their_number_of_bonds": {"In": {"4": 2, "5": 38, "6": 60}, "Sn": {"4": 10, "5": 10, "6": 80}, "Zn": {"4": 70, "5": 30}, "O": {"3": 41, "4": 59}}, "bonds'_quartiles_Å": {"In–O": [2.109, 2.167, 2.23], "Sn–O": [2.021, 2.067, 2.093], "Zn–O": [1.943, 2.022, 2.096]}, "percent_of_linked_polyhedra_that_share": {"a corner": 73, "an edge": 26, "a face": 2}, "radius_of_a_cell's_widest_void_to_the_nuclei_Å": 2.3, "Bragg_strength": 0.21, "percent_of_crystal-like_atoms": 4, "mean_Bader_charges_e": {"In": 1.94, "Sn": 2.53, "Zn": 1.31, "O": -1.29}}, "edge_states_in_HSE06": {"highest_filled": {"atoms_that_it_is_spread_over": 8, "percent_on": {"In": 3, "Sn": 0, "Zn": 12, "O": 85}}, "lowest_empty": {"atoms_that_it_is_spread_over": 138, "percent_on": {"In": 34, "Sn": 8, "Zn": 6, "O": 52}}}, "warnings_on_these_values": ["permittivities: soft_polar_mode", "DD-PBE0's ε∞: coarse_field_mesh"], "values": {"gap, in eV": {"r²SCAN": 0.85, "TASK": 1.67, "HSE06": 1.87, "HISS": 2.76, "DD-PBE0": 2.54, "DD-RSH-CAM": 3.31}, "valence edge against a reference at the O atoms, in eV": {"r²SCAN": -10.1, "TASK": -10.56, "HSE06": -10.87, "HISS": -11.86, "DD-PBE0": -11.27, "DD-RSH-CAM": -12.06}, "conduction edge against a reference at the O atoms, in eV": {"r²SCAN": -9.25, "TASK": -8.89, "HSE06": -9.01, "HISS": -9.1, "DD-PBE0": -8.73, "DD-RSH-CAM": -8.75}, "electron's effective mass, in m₀": {"r²SCAN": 0.197, "TASK": 0.246, "HSE06": 0.22}, "optical permittivity ε∞": {"r²SCAN": 4.46, "DD-PBE0": 4.0}, "ions' part of the static permittivity": {"r²SCAN": 10.6}, "density, in g/cm³": {"r²SCAN": 6.67}, "mean In–O bond, in Å": {"r²SCAN": 2.185}, "mean Sn–O bond, in Å": {"r²SCAN": 2.069}, "mean Zn–O bond, in Å": {"r²SCAN": 2.024}, "mean number of bonds of In": {"r²SCAN": 5.58}, "mean number of bonds of Sn": {"r²SCAN": 5.7}, "mean number of bonds of Zn": {"r²SCAN": 4.3}, "mean number of bonds of O": {"r²SCAN": 3.59}}, "ageing_in_r²SCAN": {"trials": 330, "distinct_lower_forms_found,_summed_over_their_rounds": 0, "lower_forms_taken": 0, "each_cell's_fall_in_energy_eV": [0.0], "like_trials_afterwards_at_random_sites": 24, "falls_of_over_0.04_eV_in_those": []}, "note_on_the_runs": "A run of the ageing, or of its test, holds up to about 50 relaxations, of which only the longest gives the steps and atoms below. A figure in a warning there is one run's.", "run_times": ["anneals by molecular dynamics, and relaxations with a learned potential, and not DFT, 3 runs (150 atoms): 93 to 814 s each on one shared H100.", "r²SCAN relaxation of the atoms and the volume, in our DFT code (150 atoms): 92 s on 16 vCPUs (AMD EPYC).", "rough r²SCAN relaxations that age the cell, in our DFT code, 110 runs (149 to 151 atoms): 215 to 1,451 s each on 8 vCPUs (AMD EPYC, Intel Xeon).", "permittivities by perturbation theory, in r²SCAN and then DD-PBE0, in our DFT code (150 atoms): 79 s on one H100.", "single points in r²SCAN, TASK, HSE06, HISS, DD-PBE0, DD-RSH-CAM, with the search for lower states, in our DFT code (150 atoms): 171 s on one H100.", "effective masses by perturbation theory, in r²SCAN, TASK and HSE06, in our DFT code (150 atoms): 22 s on one H100.", "r²SCAN relaxations that test the cell's ageing, in our DFT code (150 atoms): 3,644 s on 16 vCPUs (Intel Xeon)."]}